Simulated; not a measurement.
{"formula": "VSI", "space_group": "P2_1/m", "property": "relaxed structure and formation energy", "method": {"name": "r²SCAN+rVV10", "program": "dft", "known_error": "On layered crystals in our tests, it missed measured formation enthalpies by 0.08 eV per atom and volumes by 1.9% on average. Its competing phases and elements may have used any of our builds. Put on one zero, their energies agreed within 0.13 meV per atom in nine of ten, but about one magnetic run in fifty ended in another state."}, "notes": ["The values with spin–orbit coupling rest on a further run, with no atom moved and the spins started along c. All the others leave it out.", "The hull is built from a list of measured and predicted phases of these elements, in the same method. Most of those were relaxed by a learned potential and then loosely by DFT, which in a few left the potential's cell as it was.", "In our tests the cohesive energies of 22 transition metals missed by 0.4 eV per atom on average, and a compound carries its elements' errors in proportion.", "The states at the Fermi level are averaged over about 0.1 eV.", "The formation energy is relative to bcc V, orthorhombic S₈ and solid I₂.", "Our list of phases has no other structure of this formula, so none was compared.", "Without a U, r²SCAN+rVV10 can turn an insulating oxide or halide with moments into a metal.", "r²SCAN+rVV10 can give a metal moments that are too large, or that the real one lacks, and can choose the wrong order.", "r²SCAN's large moments on V made several metals' volumes over 5% too large in our tests."], "values": {"formation_energy_eV_per_atom": -0.966, "energy_above_hull_meV_per_atom": 43, "cohesive_energy_eV_per_atom": 4.12, "band_gap_eV": 0.0, "states_at_fermi_level_per_eV_per_atom": 0.27, "unenhanced_sommerfeld_coefficient_mJ_per_K2_per_mol_of_atoms": 0.63, "density_g_per_cm3": 4.56, "volume_Å3_per_atom": 25.49, "magnetic_order": "ferromagnetic", "kind_of_order_is_decided_in_this_method": true, "net_moment_μB_per_formula_unit": 2.0, "formation_energy_with_spin_orbit_eV_per_atom": -0.961, "band_gap_with_spin_orbit_eV": 0.0, "states_at_fermi_level_with_spin_orbit_per_eV_per_atom": 0.28, "dimensions_of_bonding": 2, "is_polar": false, "nearest_neighbours_Å": {"V–S": 2.39, "V–I": 2.76}, "neighbours": {"V": "4 S (3 at 2.39 and 1 at 2.46 Å) and 2 I at 2.76 and 2.79 Å [VS₄I₂ octahedron, angles 79 to 103°]", "S": "4 V (3 at 2.39 and 1 at 2.46 Å)", "I": "2 V at 2.76 and 2.79 Å (86° apart)"}, "shortest_distances_of_other_pairs_Å": {"V–V": 3.28}, "lowest_mixture_of_other_formulas": [{"formula": "VI3", "space_group": "P3_112", "share_of_atoms": 0.444, "formation_energy_eV_per_atom": -0.701, "structure_is_by_analogy": true}, {"formula": "V5S8", "space_group": "C2/m", "share_of_atoms": 0.361, "formation_energy_eV_per_atom": -1.218, "structure_is_from": "the Materials Project"}, {"formula": "V3S4", "space_group": "C2/m", "share_of_atoms": 0.194, "formation_energy_eV_per_atom": -1.323, "structure_is_from": "the Materials Project"}], "energy_above_that_mixture_meV_per_atom": 43}, "structure": {"cell": {"a": 3.784, "b": 4.704, "c": 8.602, "beta": 92.73}, "sites": [["V", "2e", 0.2057, 0.25, 0.1016], ["S", "2e", 0.6983, 0.25, 0.9259], ["I", "2e", 0.7377, 0.25, 0.3382]], "relaxed_in": "r²SCAN+rVV10", "before_relaxation": {"source": "a calculated one from the Alexandria database", "space_group": "P2_1/m", "cell": {"a": 3.792, "b": 4.709, "c": 9.254, "beta": 92.65}, "sites": [["V", "2e", 0.1979, 0.25, 0.0957], ["S", "2e", 0.6919, 0.25, 0.935], ["I", "2e", 0.7322, 0.25, 0.317]]}}, "notes_on_the_results": {"notes": ["DFT reaches this structure both by itself and after a learned potential has taken the relaxation's first steps. No distortion of lower symmetry was looked for, except any that an order of spins or orbitals brings, so the crystal may be unstable against one.", "Through its 4 S and 2 I, V shares edges with 6 V, and corners with 2 V (V–S–V 159°).", "The strongest bonds, judged by their lengths, form layers, and the shortest contact between those is I–I at 4.09 Å.", "It has no gap, as the valence and conduction bands overlap, by at least 0.60 eV.", "With spin–orbit coupling it has no gap, as the valence and conduction bands, of both spins together, overlap by at least 0.52 eV. Without it there is none, as they overlap by at least 0.60 eV. The two overlaps come from different k-points, so a change in them needn't all be the coupling's."]}, "run_times": {"relaxation_and_ground_state": ["The learned potential PET-OMat, first guess at the structure, which DFT may not use (6 atoms): 8 s on 4 vCPUs (AMD EPYC).", "r²SCAN+rVV10 single point, 9 runs (6 atoms): from 10 s (60 k-points, spin-polarised) to 42 s (192 k-points, spin-polarised, light settings) on 4 vCPUs (Intel Xeon), summing to 3.2 min.", "r²SCAN+rVV10 single point, 16 runs (spin-polarised, light settings): from 4 s to 19 s (both of those: 12 atoms, 100 k-points) on 16 vCPUs, summing to 2.7 min.", "r²SCAN+rVV10 relaxation, 9 runs (spin-polarised): from 4 s (6 atoms, 96 k-points, 2 steps) to 54 s (6 atoms, 640 k-points, 6 steps) on 16 vCPUs, summing to 4.6 min.", "r²SCAN+rVV10 single point with band energies, 4 runs (6 atoms, 640 k-points, spin-polarised): from 9 s (bands at 10 k-points) to 38 s (bands at 416 k-points) on 16 vCPUs, summing to 68 s.", "r²SCAN+rVV10 single point with density of states (6 atoms, 126 k-points, 1,008-point k-mesh for the density of states, spin-polarised): 9 s on 16 vCPUs (Intel Xeon).", "r²SCAN+rVV10+SOC single point with density of states (6 atoms, 126 k-points, 1,008-point k-mesh for the density of states): 26 s on 16 vCPUs (AMD EPYC).", "r²SCAN+rVV10+SOC single point with band energies (6 atoms, 126 k-points, bands at 18 k-points): 23 s on 16 vCPUs (Intel Xeon).", "Together these used 2.7 vCPU-hours."]}}